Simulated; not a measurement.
{"formula": "Ni2PtAu", "space_group": "P4/nmm", "property": "magnetic ground state among collinear orders", "method": {"name": "r²SCAN", "program": "dft", "known_error": "On metals of V to Ni other than oxides and halides in our tests, it told rightly whether a magnet has a net moment or is an antiferromagnet in 82 of 96, made strong magnets' net moments 14% too large on average, and gave moments to 13 of 22 that have no magnetic order. Its competing phases and elements may have used any of our builds. Put on one zero, their energies agreed within 0.13 meV per atom in nine of ten, but about one magnetic run in fifty ended in another state."}, "notes": ["The moments are spins alone, and a site's is that within a sphere whose radius is about 0.4 of its atom's shortest bond.", "A label such as Ni1 counts that element's sites, in the structure's order.", "The values with spin–orbit coupling rest on a further run, with no atom moved and the spins started along c. All the others leave it out.", "Moments that are too large can reverse the polarisation's sign, as they do in iron.", "In our tests r²SCAN made most magnetic metals' net moments too large, a few by over half. A weak moment can be several times too large, and even a large one may not be real."], "caution": "Some of these results are doubtful; see the notes after them.", "structure": {"origin_choice": 2, "cell": {"a": 2.744, "c": 14.43}, "sites": [["Ni", "2c", 0.25, 0.25, 0.0503], ["Ni", "2c", 0.25, 0.25, 0.2913], ["Pt", "2c", 0.25, 0.25, 0.8282], ["Au", "2c", 0.25, 0.25, 0.5796]], "relaxed_in": "r²SCAN", "starting_structure": "a calculated one from the Alexandria database"}, "values": {"magnetic_order": "ferromagnetic", "kind_of_order_is_decided_in_this_method": false, "net_moment_μB_per_formula_unit": 1.88, "magnetisation_T": 0.4, "site_moments_μB": {"Ni1": 0.84, "Ni2": 0.84, "Pt": 0.33}, "spin_polarisation_at_fermi_level_percent": -62, "with_spin_orbit": {"sizes_of_spin_moments_μB": {"Ni": 0.79, "Pt": 0.32}, "net_spin_moment_μB_per_formula_unit": 1.75}, "without_it_on_the_same_k_points": {"sizes_of_spin_moments_μB": {"Ni": 0.81, "Pt": 0.32}, "net_spin_moment_μB_per_formula_unit": 1.79}, "list_of_orders": [{"order": "parallel spins", "energy_meV_per_magnetic_atom": 0}, {"order": "spins opposed in none of the Ni1–Ni1 pairs at 2.42 Å, none of the Ni1–Ni2 pairs at 3.48 Å and all of the Ni2–Ni2 pairs at 6.33 Å", "energy_meV_per_magnetic_atom": 5.3}, {"order": "spins opposed in none of the Ni1–Ni1 pairs at 2.42 Å, half of the Ni1–Ni2 pairs at 3.48 Å and all of the Ni2–Ni2 pairs at 6.33 Å (0.3 μB on only half of the Pt)", "energy_meV_per_magnetic_atom": 13.1}, {"order": "spins opposed in all of the Ni1–Ni1 pairs at 2.42 Å, none of the Ni1–Ni2 pairs at 3.48 Å and all of the Ni2–Ni2 pairs at 6.33 Å", "energy_meV_per_magnetic_atom": 50}]}, "ground_state": {"method": "r²SCAN", "program": "dft", "energy_above_hull_meV_per_atom": 66}, "notes_on_the_results": {"notes": ["By their coarse meshes of k-points, the list's energies can be several meV off.", "The polarisation is averaged over about 0.1 eV, and is negative since it favours the minority spin.", "The magnetic order is undecided, since the lowest states are too close to rank with confidence. One of them has opposed spins and no net moment, and the values are for another.", "No state is clearly lower than this one, of those found from 29 collinear starts. The list's distances and energies, per Ni, are from rougher runs with fewer k-points, on the structure relaxed from parallel spins. With the full k-points, and relaxed only where that promised a gain, the best other state lies 0.1 meV per Ni lower. That is so slight that parallel spins are shown by convention. The list leaves out further states, from +21 up."]}}